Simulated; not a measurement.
{"formula": "Ba3MgTa2O9", "space_group": "P-3m1", "property": "surface energy and band edges", "of": {"face": "(0 0 0 1)", "termination": "half a plane of Mg, with Ba at 1.16 Å beneath it as cut"}, "method": {"name": "r²SCAN on a slab, with HSE06 for the band edges that are marked so", "program": "dft", "known_error": "In our tests on ten faces, ionisation energies were on average 0.4 eV off in HSE06 and 0.8 in r²SCAN, and up to 1.1 and 1.7 too low (MgO), and seven faces' affinities 0.3 and 0.4 eV off on average, and up to 0.9 and 1.2; the surface energy is untested."}, "notes": ["The band edges are the crystal's own, and leave out the face's states in the gap.", "The cut leaves half of one plane on each side, and a face that ends in a whole plane can have very different values.", "The cut breaks 20.7 Ba–O (2.90 Å) and 10.4 Mg–O (2.12 Å) bonds per nm², for the two new faces together.", "The slab is bare and stoichiometric. A learned potential (PET-OMat) chose its cut and starting positions, from which r²SCAN relaxed it, with its middle held. A reconstruction may have been missed.", "The values leave out spin–orbit coupling.", "The remaining notes are on the crystal's structure and ground state.", "In a wide-gap oxide of Ti, V, Nb, Ta, Mo or W, the gap in r²SCAN is typically 0 to 15% below the measured edge of absorption, by our tests."], "caution": "Some of these results are doubtful; see the notes after them.", "values": {"surface_energy_J_per_m2": 1.27, "ionisation_energy_eV": 4.09, "electron_affinity_eV": 0.2, "ionisation_energy_hse06_eV": 4.78, "electron_affinity_hse06_eV": -0.11, "gap_at_face_eV": 3.14, "empty_surface_states_below_conduction_bottom_eV": 0.75, "tensile_surface_stress_averaged_over_directions_N_per_m": -1.4, "outer_atoms_move_out_from_slab_middle_A": {"Mg": -0.56}}, "structure": {"cell": {"a": 5.781, "c": 7.103}, "sites": [["Ba", "1a", 0, 0, 0], ["Ba", "2d", "1/3", "2/3", 0.3363], ["Mg", "1b", 0, 0, 0.5], ["Ta", "2d", "1/3", "2/3", 0.823], ["O", "3e", 0.5, 0, 0], ["O", "6i", 0.1719, 0.8281, 0.6752]], "relaxed_in": "r²SCAN", "starting_structure": "a measured one from the Crystallography Open Database", "slab": {"atoms": 90, "thickness_A": 21.3, "surface_cell": {"a": 5.78, "b": 10.01, "gamma": 90.0}}}, "ground_state": {"method": "r²SCAN", "program": "dft", "energy_above_hull_meV_per_atom": 0, "magnetic_order": "none"}, "notes_on_the_results": {"notes": ["The lowest of the face's empty states lies only 0.95 eV under the vacuum level, and so may reach well outside the face."]}, "run_times": {"this_property": ["The learned potential PET-OMat, first guess at the structure, which DFT may not use (15 atoms): 10 s on 4 vCPUs (Intel Xeon).", "The learned potential PET-OMat, screening and relaxations of candidate slabs, 3 runs (at most 128 atoms): from 54 s (1 face) to 6.6 min (12 faces) on 16 vCPUs, summing to 9.4 min.", "r²SCAN relaxation in a fixed cell, 2 runs (60 atoms, 6 k-points, cell with vacuum): 2.4 min (6 steps) and 2.6 min (5 steps) on 4 vCPUs (Intel Xeon).", "r²SCAN relaxation in a fixed cell (90 atoms, 6 k-points, cell with vacuum, 7 steps): 6 s on one H100 GPU.", "r²SCAN single point, 4 runs: from 13 s (30 atoms, 32 k-points) to 6.2 min (60 atoms, 8 k-points, cell with vacuum) on 4 vCPUs, summing to 7.9 min.", "r²SCAN single point (30 atoms, 30 k-points): 10 s on 16 vCPUs (Intel Xeon).", "r²SCAN single point (90 atoms, 6 k-points, cell with vacuum): 4 s on one H100 GPU.", "r²SCAN relaxation in a fixed cell, 3 runs (6 k-points, cell with vacuum): from 82 s (90 atoms, 6 steps) to 2.9 min (120 atoms, 8 steps) on 16 vCPUs (Intel Xeon), summing to 6.4 min.", "r²SCAN single point, 6 runs (cell with vacuum): from 23 s (60 atoms, 6 k-points) to 2.3 min (120 atoms, 6 k-points) on 16 vCPUs, summing to 5.8 min.", "r²SCAN single point (60 atoms, 3 k-points, cell with vacuum): 75 s on 4 vCPUs (Intel Xeon).", "r²SCAN single point with band energies, 3 runs (cell with vacuum): from 3.0 min (90 atoms, 8 k-points, bands at 18 k-points) to 5.3 min (120 atoms, 6 k-points, bands at 17 k-points) on 16 vCPUs (Intel Xeon), summing to 11 min.", "r²SCAN single point with band energies (15 atoms, 36 k-points, bands at 1 k-point): 11 s on 4 vCPUs (Intel Xeon).", "HSE06 single point with band energies (15 atoms, 36 k-points, bands at 1 k-point): 29 s on 16 vCPUs (Intel Xeon).", "HSE06 single point, 3 runs (cell with vacuum): from 1.8 min (60 atoms, 6 k-points) to 4.5 min (90 atoms, 4 k-points) on 16 vCPUs (Intel Xeon), summing to 8.4 min.", "Together these used 12 vCPU-hours and 11 s of an H100.", "These runs were for 3 cuts of its faces together."]}}